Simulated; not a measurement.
{"material": "amorphous SiO₂/largely crystalline HfO₂ with an oxide layer of 75% Ti and 25% Yb", "family": "dipole layers between amorphous silica and largely crystalline hafnia", "design": {"dopant": "Ti", "codopant": "Yb", "share": 25}, "added_cations_1e14_per_cm2": {"Ti": 5.44, "Yb": 1.81}, "method": "Learned potentials made this structure. NEP89 quenched the two films, and PET-MAD relaxed them, and then, with every mass set to 25 u, melted the middle of the stack at 5000 K, held it at 3200 K for 4.5 ps, cooled it to 1400 K in 9 ps and then to 100 K, and relaxed it. r²SCAN in VASP at 420 eV (PAW, Γ point, dipole correction) then relaxed it for up to 12 steps, towards 0.12 eV/Å. Atoms tagged 0 stayed where the potentials put them, and those tagged 2 moved as one body. A threshold shift is the vacuum step of a blank, which is the same stack with a layer of HfO₂, less this stack's. The learned potential is poor for open 4f shells, so it melted Lu in place of Yb, and only the DFT relaxation tells the two apart. There Yb is trivalent, with its 4f electrons held in the core, so their levels are left out of the gap. Our DFT code has no PAW file of Eu, Gd or Yb with 4f in the core, so VASP calculated these cells. The undoped ones are our DFT code's.", "check_against_measurements": "This method missed its check: for six elements, differences between mean shifts were 0.32 V off, where 0.25 was allowed and predicting no change gives 0.44. That supports a large change's direction, and not its size. The other quantities are unchecked. Measured with Ti alone, in other stacks: about +0.25 V for 1 nm of its oxide (Maeng et al., Applied Physics Letters 96, 082905, 2010). No measured shift was compared for Yb.", "limits": "There is no silicon channel, gate metal or fixed charge, and the layer was put at the interface by hand. The potentials have no explicit long-range electrostatics. PET-MAD's energies favour large dipoles more than r²SCAN's do, so it probably exaggerates differences between layers. The slab's free faces can set its gap. The melt's height is fixed by an assumed volume for each oxide, which the added thickness mostly repeats.", "note": "This is one small glass. Its step scatters from glass to glass by 0.6 to 1.2 V, depending on the layer, so only the mean of many is a prediction. A state's shares are of its weight inside VASP's PAW spheres, and another division would give other shares.", "zero_of_the_shifts": "The blank only adds HfO₂ to HfO₂, which should shift nothing, yet its vacuum step lies 0.26 ± 0.05 V from that of the stack with no layer, for an unknown cause. So the zero of these shifts is unsure by about that much, and those from the blank were mostly more negative than the measured ones. This layer's mean shift is negative from the blank and positive from the stack with no layer, so the calculation doesn't show which way it moves a threshold.", "threshold_shift_of_all_cells_V": {"mean": -0.087, "standard_error": 0.07, "cells": 126, "mean_from_the_stack_with_no_layer": 0.182}, "r2SCAN": {"vacuum_step_hafnia_less_silica_eV": -0.965, "slab_gap_eV": 3.304, "highest_filled_state_shares": {"Si": 0.0, "O": 0.88, "Hf": 0.07, "Yb": 0.05, "Ti": 0.01}, "lowest_empty_state_shares": {"Si": 0.0, "O": 0.11, "Hf": 0.03, "Yb": 0.02, "Ti": 0.83}, "threshold_shift_V": 0.114, "largest_force_left_eV_per_angstrom": 0.05, "dopants": {"Ti": {"effective_coordination_number": 4.05, "oxygen_bond_angstrom": 1.852, "share_of_its_oxygens_on_Si": 0.26, "share_of_its_oxygens_on_Hf": 0.61}, "Yb": {"effective_coordination_number": 4.12, "oxygen_bond_angstrom": 2.138, "share_of_its_oxygens_on_Si": 0.22, "share_of_its_oxygens_on_Hf": 0.56}}, "Si_O_Si_bridges": 44, "oxygens_on_one_Si": 8, "O_O_bonds": 0}, "structure_from_the_learned_potentials": {"cell_angstrom": [10.5, 10.5, 29.0], "elements": "Si O Si O O O O O O Si O O O O Si Si O Si O Si O O O O Si O Si Si O O Si O O Si Si Si O O O Si O Si O O O Si Si Si Si O O O O O O O O O O O Si Si O O Si O O Si O O O O O O O Hf Hf O O Hf O O O Hf O O Hf O Hf O O Hf O Hf O O Hf Hf O O Hf O O Hf O O O O Hf Hf Hf O O O O O Hf O Hf O O O O O O O O Hf Hf O O O Hf Hf Hf O O O O O O Hf Hf O O O Yb Ti Ti O O O O Ti O O O O Ti Yb Ti Ti O O O O O", "tags": "00010100001101010001111001111001111101100101001000011001000111011110001111212111112121212121211111221211212122221112212222211211122122121222122211111111111111111111111", "positions_angstrom": [[9.522, 5.212, 6.415], [1.116, 10.161, 7.625], [8.882, 2.516, 6.408], [8.897, 2.151, 14.689], [2.77, 6.05, 5.582], [6.594, 3.0, 12.695], [8.828, 3.955, 5.631], [6.67, 3.954, 8.981], [2.35, 8.626, 5.7], [1.227, 9.735, 6.035], [0.918, 7.442, 15.584], [10.382, 2.628, 11.572], [7.623, 1.512, 6.141], [4.605, 8.109, 10.213], [9.323, 7.994, 6.354], [2.53, 5.129, 9.037], [2.025, 3.406, 5.32], [4.542, 7.228, 8.865], [2.175, 1.933, 7.37], [2.015, 9.807, 10.692], [7.509, 1.764, 10.206], [9.331, 0.117, 10.634], [1.107, 0.279, 11.612], [5.944, 7.46, 8.046], [6.15, 8.318, 6.666], [3.025, 9.296, 11.824], [7.645, 6.858, 13.479], [0.296, 7.478, 9.233], [2.727, 0.265, 9.568], [8.635, 5.38, 7.782], [1.447, 2.0, 5.913], [6.958, 9.714, 10.542], [4.17, 3.959, 12.771], [6.91, 9.395, 12.139], [0.268, 3.98, 10.696], [0.017, 1.176, 10.868], [1.71, 0.561, 5.192], [5.004, 2.654, 10.603], [5.417, 8.951, 12.567], [3.375, 7.465, 6.15], [9.518, 6.581, 5.572], [5.079, 2.685, 12.267], [7.717, 8.217, 6.247], [3.957, 5.794, 9.518], [3.365, 7.484, 7.776], [2.111, 4.739, 6.296], [10.125, 6.48, 11.928], [8.258, 4.146, 8.757], [6.875, 0.624, 7.307], [3.033, 4.495, 7.591], [9.944, 7.774, 7.86], [7.469, 0.064, 13.074], [8.823, 5.862, 12.792], [5.924, 9.937, 6.759], [8.842, 2.826, 8.006], [0.486, 7.532, 12.78], [4.935, 7.755, 5.695], [0.576, 4.932, 6.794], [10.242, 9.147, 5.666], [1.353, 6.273, 8.992], [7.965, 0.245, 9.803], [6.201, 2.497, 9.568], [5.98, 1.523, 8.299], [9.775, 7.061, 10.45], [4.225, 8.197, 11.792], [9.308, 4.303, 10.007], [7.793, 8.069, 12.436], [1.67, 0.915, 8.523], [10.326, 1.927, 6.036], [8.086, 10.448, 8.152], [1.7, 3.965, 9.877], [3.689, 6.92, 12.604], [4.359, 0.241, 15.653], [2.082, 1.215, 14.238], [1.429, 4.665, 23.803], [2.16, 10.438, 18.657], [8.434, 6.11, 22.273], [6.815, 1.274, 15.784], [10.44, 10.149, 18.596], [10.117, 5.109, 19.187], [10.097, 7.519, 18.112], [1.417, 1.156, 20.118], [6.677, 2.274, 21.797], [9.976, 1.932, 19.434], [1.422, 2.222, 23.74], [3.31, 1.857, 18.233], [3.177, 3.518, 23.379], [1.164, 6.292, 20.138], [6.679, 3.524, 23.384], [4.89, 3.669, 20.057], [4.932, 9.916, 23.8], [5.199, 0.988, 17.372], [10.176, 7.517, 21.782], [10.235, 8.41, 19.821], [8.267, 1.063, 20.168], [1.892, 8.748, 19.703], [3.751, 8.827, 16.336], [3.069, 6.908, 19.521], [6.682, 10.244, 21.986], [8.434, 9.922, 23.798], [6.637, 2.884, 19.812], [3.182, 4.988, 21.988], [6.3, 5.93, 13.492], [6.776, 7.166, 19.645], [10.178, 10.244, 21.976], [2.894, 8.862, 14.428], [3.176, 2.267, 21.792], [6.436, 2.711, 17.785], [4.932, 0.859, 22.278], [10.182, 8.771, 23.366], [1.429, 0.856, 22.265], [10.17, 2.271, 21.786], [9.311, 2.126, 17.525], [0.502, 5.125, 11.809], [8.602, 6.262, 20.176], [8.43, 2.229, 23.749], [4.932, 6.107, 22.276], [4.797, 5.013, 15.47], [3.183, 8.77, 23.37], [6.692, 7.522, 21.791], [3.185, 7.516, 21.787], [3.184, 10.24, 21.979], [4.926, 4.668, 23.808], [0.17, 5.014, 17.354], [1.745, 9.787, 16.78], [1.431, 7.474, 23.735], [6.762, 10.352, 17.832], [10.468, 8.914, 16.696], [6.446, 6.138, 16.024], [8.441, 7.478, 23.748], [6.681, 4.995, 21.994], [5.547, 1.079, 19.864], [8.43, 0.863, 22.271], [1.431, 6.102, 22.269], [2.981, 3.204, 19.646], [4.924, 2.225, 23.753], [7.635, 4.282, 15.648], [4.937, 7.475, 23.746], [8.431, 4.673, 23.804], [10.18, 4.989, 21.984], [4.918, 6.353, 20.181], [6.687, 8.772, 23.376], [10.177, 3.518, 23.375], [1.432, 9.916, 23.79], [2.911, 4.973, 18.65], [0.828, 3.525, 19.601], [8.134, 3.828, 13.626], [4.327, 5.414, 13.784], [1.857, 7.393, 14.005], [2.997, 7.316, 17.558], [8.235, 8.829, 19.841], [5.655, 8.791, 19.663], [7.963, 7.102, 15.02], [7.904, 2.671, 16.547], [4.033, 9.888, 18.047], [1.184, 8.68, 9.894], [9.164, 9.824, 15.541], [2.523, 5.747, 14.518], [3.391, 0.317, 13.942], [2.019, 5.6, 16.695], [8.112, 0.52, 14.722], [6.835, 10.131, 19.583], [5.294, 7.749, 15.858], [4.513, 1.299, 12.811], [8.65, 3.628, 19.58], [0.481, 1.586, 9.365], [6.817, 6.24, 17.915]]}, "structure_after_r2SCAN": {"cell_angstrom": [10.5, 10.5, 29.0], "elements": "Si O Si O O O O O O Si O O O O Si Si O Si O Si O O O O Si O Si Si O O Si O O Si Si Si O O O Si O Si O O O Si Si Si Si O O O O O O O O O O O Si Si O O Si O O Si O O O O O O O Hf Hf O O Hf O O O Hf O O Hf O Hf O O Hf O Hf O O Hf Hf O O Hf O O Hf O O O O Hf Hf Hf O O O O O Hf O Hf O O O O O O O O Hf Hf O O O Hf Hf Hf O O O O O O Hf Hf O O O Yb Ti Ti O O O O Ti O O O O Ti Yb Ti Ti O O O O O", "tags": "00010100001101010001111001111001111101100101001000011001000111011110001111212111112121212121211111221211212122221112212222211211122122121222122211111111111111111111111", "positions_angstrom": [[9.522, 5.212, 6.415], [1.116, 10.161, 7.625], [8.882, 2.516, 6.408], [8.993, 2.234, 14.628], [2.77, 6.05, 5.582], [6.631, 3.05, 12.657], [8.828, 3.955, 5.631], [6.67, 3.954, 8.981], [2.35, 8.626, 5.7], [1.227, 9.735, 6.035], [1.006, 7.55, 15.579], [10.387, 2.631, 11.573], [7.623, 1.512, 6.141], [4.633, 8.102, 10.21], [9.323, 7.994, 6.354], [2.535, 5.129, 9.037], [2.025, 3.406, 5.32], [4.542, 7.228, 8.865], [2.175, 1.933, 7.37], [2.032, 9.813, 10.69], [7.526, 1.778, 10.192], [9.343, 0.118, 10.632], [1.127, 0.288, 11.617], [5.944, 7.46, 8.046], [6.15, 8.318, 6.666], [3.043, 9.283, 11.798], [7.702, 6.914, 13.444], [0.312, 7.488, 9.227], [2.736, 0.278, 9.564], [8.635, 5.38, 7.782], [1.447, 2.0, 5.913], [6.958, 9.742, 10.528], [4.192, 3.987, 12.783], [6.948, 9.434, 12.128], [0.271, 3.982, 10.692], [0.027, 1.177, 10.874], [1.71, 0.561, 5.192], [5.007, 2.664, 10.603], [5.458, 8.99, 12.558], [3.375, 7.465, 6.15], [9.518, 6.581, 5.572], [5.105, 2.726, 12.265], [7.717, 8.217, 6.247], [3.966, 5.79, 9.51], [3.365, 7.484, 7.776], [2.111, 4.739, 6.296], [10.204, 6.512, 11.929], [8.258, 4.146, 8.757], [6.875, 0.624, 7.307], [3.033, 4.495, 7.591], [9.944, 7.774, 7.86], [7.528, 0.102, 13.054], [8.906, 5.928, 12.8], [5.924, 9.937, 6.759], [8.842, 2.826, 8.006], [0.598, 7.551, 12.757], [4.935, 7.755, 5.695], [0.576, 4.932, 6.794], [10.242, 9.147, 5.666], [1.369, 6.283, 8.978], [7.979, 0.258, 9.799], [6.202, 2.498, 9.568], [5.98, 1.523, 8.299], [9.807, 7.066, 10.451], [4.27, 8.222, 11.792], [9.308, 4.3, 10.01], [7.838, 8.106, 12.381], [1.67, 0.915, 8.523], [10.326, 1.927, 6.036], [8.086, 10.448, 8.152], [1.695, 3.963, 9.859], [3.76, 6.95, 12.623], [4.495, 0.296, 15.667], [2.18, 1.387, 14.349], [1.572, 4.74, 23.756], [2.332, 10.521, 18.64], [8.577, 6.186, 22.226], [6.936, 1.356, 15.773], [10.604, 10.272, 18.58], [10.245, 5.155, 19.24], [10.269, 7.66, 18.09], [1.573, 1.22, 20.104], [6.82, 2.35, 21.75], [10.131, 1.984, 19.405], [1.566, 2.297, 23.693], [3.467, 1.915, 18.237], [3.321, 3.593, 23.332], [1.302, 6.375, 20.112], [6.822, 3.6, 23.336], [5.036, 3.722, 20.012], [5.075, 9.991, 23.753], [5.355, 1.047, 17.378], [10.319, 7.592, 21.735], [10.411, 8.517, 19.802], [8.427, 1.128, 20.138], [2.046, 8.83, 19.674], [3.865, 8.885, 16.334], [3.207, 6.975, 19.502], [6.825, 10.32, 21.939], [8.578, 9.998, 23.75], [6.785, 2.948, 19.778], [3.325, 5.064, 21.941], [6.39, 5.946, 13.435], [6.915, 7.247, 19.62], [10.322, 10.319, 21.929], [2.988, 8.962, 14.433], [3.32, 2.343, 21.745], [6.587, 2.778, 17.762], [5.075, 0.934, 22.23], [10.325, 8.846, 23.319], [1.573, 0.931, 22.218], [10.314, 2.346, 21.739], [9.451, 2.201, 17.496], [0.536, 5.129, 11.794], [8.718, 6.312, 20.146], [8.573, 2.304, 23.702], [5.075, 6.182, 22.229], [4.965, 4.982, 15.454], [3.326, 8.845, 23.323], [6.835, 7.598, 21.744], [3.329, 7.591, 21.74], [3.327, 10.316, 21.932], [5.069, 4.743, 23.761], [0.238, 5.101, 17.399], [1.907, 9.851, 16.779], [1.575, 7.55, 23.688], [6.912, 10.396, 17.781], [10.61, 9.045, 16.701], [6.556, 6.18, 16.0], [8.585, 7.554, 23.701], [6.824, 5.07, 21.947], [5.721, 1.147, 19.791], [8.573, 0.938, 22.224], [1.574, 6.177, 22.222], [3.13, 3.28, 19.624], [5.068, 2.3, 23.706], [7.762, 4.375, 15.597], [5.08, 7.55, 23.699], [8.574, 4.748, 23.757], [10.324, 5.064, 21.936], [5.063, 6.437, 20.143], [6.83, 8.848, 23.329], [10.32, 3.594, 23.328], [1.576, 9.991, 23.743], [3.034, 5.05, 18.636], [0.975, 3.576, 19.577], [8.189, 3.889, 13.57], [4.424, 5.444, 13.81], [1.966, 7.477, 14.017], [3.097, 7.399, 17.555], [8.403, 8.88, 19.797], [5.806, 8.871, 19.646], [7.997, 7.209, 14.98], [8.047, 2.758, 16.516], [4.189, 9.943, 18.033], [1.197, 8.696, 9.879], [9.306, 9.944, 15.532], [2.648, 5.847, 14.587], [3.468, 0.423, 14.024], [2.07, 5.697, 16.718], [8.212, 0.595, 14.688], [7.015, 10.188, 19.542], [5.3, 7.704, 15.777], [4.569, 1.323, 12.807], [8.798, 3.67, 19.577], [0.481, 1.582, 9.364], [6.926, 6.356, 17.873]]}, "run_times": ["melt and quench of 2 cells with the learned potential PET-MAD, 64 runs (167 atoms): 2,597 to 5,814 s each on 4 vCPUs (AMD EPYC, Intel Xeon).", "r²SCAN relaxation in VASP, 128 runs (167 atoms): 1,083 to 16,173 s each on 16 vCPUs (AMD EPYC, Intel Xeon).", "HSE06 single point in VASP, 4 runs (167 atoms): 1,856 to 2,210 s each on 16 vCPUs (AMD EPYC, Intel Xeon)."]}